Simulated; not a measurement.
{"formula": "Ba3FeTa2O9", "space_group": "C2/m", "property": "phonon spectrum", "method": {"name": "harmonic phonons by finite displacements in r²SCAN+U", "program": "Our DFT code for the forces and phonopy 4.13 for the dynamical matrices, with our own scripts for the force constants, their interpolation and the sums", "known_error": "In our tests of r²SCAN, 11 of 136 crystals with a measured structure had an imaginary mode, and in 7 crystals whose lowest mode was at 20i to 73i cm⁻¹, VASP's lay within 9 cm⁻¹ of it. Those tests had phonopy's usual interpolation, and not this one, which hasn't been tested against measurement. It's least sure for the softest sound waves, which it can make too stiff or too soft, above all in layers, chains or molecules."}, "notes": ["The force constants are from frozen waves at 8 distinct wavevectors, on a superlattice that is at least 11 Å across.", "Its magnetic state has less symmetry than its space group, as has any distortion that comes with it, which can split modes, and where it makes two kinds of one named point, the softer is listed.", "The LO–TO splitting is from Born charges and ε∞ found by perturbation theory in our DFT code with PBEsol+U, on the crystal as relaxed in PBEsol+U, with a U of 3.5 eV on Fe, so the longitudinal modes and the highest frequency are less sure than the rest.", "The optical frequencies at Γ are without the shift of the longitudinal modes.", "The zone's boundary is listed only where a wave doubles the cell.", "A negative frequency is an imaginary one.", "Wavevectors q are in the reciprocal axes of the conventional cell.", "The values leave out spin–orbit coupling.", "The remaining notes are on the crystal's structure and ground state.", "In our tests on oxides, the gap in r²SCAN with a U missed measured ones by 0.5 eV on average, and was about as often too wide as too narrow.", "r²SCAN+U can choose the wrong magnetic order, or give one to a crystal that really has none.", "With a U, an order of the d orbitals can distort a crystal far more than it really does."], "caution": "Some of these results are doubtful; see the notes after them.", "values": {"has_imaginary_modes": true, "most_imaginary_frequency_cm-1": -218, "most_imaginary_at": "q = (1, 0, 0)", "highest_frequency_cm-1": 822, "optical_frequencies_at_gamma_cm-1": [93, 97, 97, 99, 106, 107, 124, 129, 131, 145, 150, 153, 154, 157, 172, 194, 202, 208, 216, 222, 226, 253, 254, 254, 261, 266, 276, 328, 368, 406, 407, 415, 417, 425, 510, 519, 558, 581, 607, 618, 790, 813], "highest_longitudinal_frequency_at_gamma_cm-1": 814, "frequencies_at_zone_boundary_cm-1": {"q = (1, 0, 0)": [-218, 78, 82, 86, 91, 91, 94, 95, 99, 114, 132, 137, 149, 150, 154, 156, 173, 177, 195, 215, 216, 222, 238, 244, 258, 276, 285, 314, 317, 339, 344, 358, 366, 372, 423, 434, 449, 499, 527, 533, 599, 626, 738, 777, 800], "q = (1, 0, 1/2)": [-195, 86, 88, 88, 89, 92, 97, 98, 109, 119, 120, 136, 150, 157, 162, 175, 175, 183, 188, 204, 220, 220, 233, 242, 244, 251, 278, 290, 310, 338, 341, 369, 369, 379, 424, 427, 443, 493, 510, 541, 608, 631, 726, 778, 801], "q = (0, 0, 1/2)": [-130, 56, 73, 75, 95, 97, 111, 112, 113, 116, 119, 120, 122, 127, 136, 147, 148, 162, 165, 199, 211, 219, 220, 243, 252, 255, 265, 267, 287, 341, 345, 401, 407, 412, 413, 418, 439, 503, 539, 590, 603, 615, 703, 771, 822], "q = (1/2, 1/2, 0)": [-106, 76, 83, 90, 91, 91, 95, 98, 102, 116, 131, 131, 143, 150, 152, 174, 180, 187, 198, 208, 216, 221, 234, 249, 261, 264, 286, 319, 336, 341, 355, 361, 369, 397, 435, 437, 447, 495, 510, 581, 607, 624, 733, 782, 791], "q = (1/2, 1/2, 1/2)": [74, 86, 86, 89, 91, 94, 97, 99, 113, 117, 122, 147, 158, 159, 165, 175, 182, 190, 200, 201, 223, 233, 240, 247, 252, 284, 292, 304, 313, 323, 364, 367, 379, 419, 428, 437, 442, 501, 532, 553, 616, 624, 722, 776, 795]}, "dispersion_cm-1": {"(ζ, 0, 0)": {"ζ = 0": [0, 0, 0, 93, 97, 97, 99, 106, 107, 124, 131, 137, 145, 150, 153, 155, 157, 172, 194, 208, 216, 222, 223, 248, 253, 254, 261, 266, 276, 328, 368, 405, 406, 410, 415, 417, 425, 519, 546, 564, 581, 607, 701, 790, 813], "ζ = 1/2*": [-52, 49, 87, 88, 91, 96, 100, 105, 105, 111, 127, 135, 141, 145, 158, 174, 176, 180, 185, 193, 216, 217, 235, 247, 250, 268, 274, 286, 298, 309, 358, 372, 383, 398, 418, 428, 438, 520, 522, 549, 604, 605, 718, 783, 810], "ζ = 1": [-218, 78, 82, 86, 91, 91, 94, 95, 99, 114, 132, 137, 149, 150, 154, 156, 173, 177, 195, 215, 216, 222, 238, 244, 258, 276, 285, 314, 317, 339, 344, 358, 366, 372, 423, 434, 449, 499, 527, 533, 599, 626, 738, 777, 800]}, "(0, ζ, 0)": {"ζ = 0": [0, 0, 0, 93, 97, 97, 99, 106, 108, 124, 129, 136, 145, 150, 154, 154, 159, 172, 202, 208, 215, 216, 226, 253, 254, 254, 255, 262, 276, 328, 368, 405, 407, 411, 415, 417, 425, 510, 558, 561, 581, 618, 694, 790, 813], "ζ = 1/2*": [-36, 76, 86, 89, 93, 94, 97, 97, 115, 129, 129, 131, 141, 157, 165, 166, 176, 195, 200, 206, 209, 228, 252, 253, 262, 268, 302, 303, 320, 341, 346, 362, 368, 409, 430, 441, 443, 503, 512, 578, 581, 625, 741, 783, 790], "ζ = 1": [-218, 78, 82, 86, 91, 91, 94, 95, 99, 114, 132, 137, 149, 150, 154, 156, 173, 177, 195, 215, 216, 222, 238, 244, 258, 276, 285, 314, 317, 339, 344, 358, 366, 372, 423, 434, 449, 499, 527, 533, 599, 626, 738, 777, 800]}, "(0, 0, ζ)": {"ζ = 0": [0, 0, 0, 93, 97, 98, 99, 106, 107, 128, 131, 140, 145, 150, 153, 155, 157, 172, 194, 204, 208, 221, 222, 238, 253, 254, 254, 261, 266, 328, 368, 405, 407, 409, 415, 417, 431, 510, 519, 581, 607, 618, 683, 790, 814], "ζ = 1/4*": [-62, 35, 67, 80, 86, 97, 108, 109, 112, 123, 129, 130, 132, 135, 137, 140, 152, 181, 189, 194, 207, 213, 221, 241, 255, 258, 259, 262, 269, 338, 356, 404, 409, 412, 412, 414, 436, 507, 529, 585, 606, 616, 692, 780, 819], "ζ = 1/2": [-130, 56, 73, 75, 95, 97, 111, 112, 113, 116, 119, 120, 122, 127, 136, 147, 148, 162, 165, 199, 211, 219, 220, 243, 252, 255, 265, 267, 287, 341, 345, 401, 407, 412, 413, 418, 439, 503, 539, 590, 603, 615, 703, 771, 822]}}, "density_of_states": {"bin_width_cm-1": 50, "percent_of_modes": [1, 13, 14, 12, 12, 8, 6, 5, 9, 1, 5, 3, 3, 0, 2, 3, 1], "percent_imaginary": 1.0}, "mean_frequency_cm-1": null, "zero_point_energy_meV_per_atom": null, "vibrational_entropy_J_per_K_mol_atoms": null, "isochoric_heat_capacity_J_per_K_mol_atoms": null}, "structure": {"cell": {"a": 10.09, "b": 5.759, "c": 7.159, "beta": 90.31}, "sites": [["Ba", "2a", 0, 0, 0], ["Ba", "4i", 0.3346, 0, 0.6615], ["Fe", "2c", 0, 0, 0.5], ["Ta", "4i", 0.3334, 0, 0.174], ["O", "2b", 0, 0.5, 0], ["O", "4e", 0.25, 0.25, 0], ["O", "4i", 0.1751, 0, 0.3213], ["O", "8j", 0.0858, 0.2572, 0.6786]], "relaxed_in": "r²SCAN+U (U = 2.5 eV on Fe)", "starting_structure": "a calculated one, made by putting other elements into a structure from the Materials Project or the Crystallography Open Database and relaxing it with the learned potential PET-OMat"}, "ground_state": {"method": "r²SCAN+U", "program": "our DFT code", "energy_above_hull_meV_per_atom": 0, "magnetic_order": "antiferromagnetic"}, "notes_on_the_results": {"notes": ["For the interpolation, each force constant, apart from the dipoles' part, which is summed by Ewald's method, is shared among its pair's periodic images, with weights that fall as the seventh power of their distance, and the shares are then adjusted to meet Born and Huang's conditions of rotational invariance and zero stress. That leaves the modes at the superlattice's own wavevectors as they were calculated.", "There are imaginary modes at 4 of the 8 wavevectors that were calculated. The lowest calculated mode is 218i cm⁻¹ at the zone-boundary point q = (1, 0, 0). It has 99% of its kinetic energy on O. O moves furthest. So the crystal would distort at 0 K, unless zero-point motion prevents it. Heat can make such a structure stable, which harmonic phonons can't show.", "The sums over the modes don't count as values, since they need every mode to be real. With every imaginary mode, which is 1.0% of all, taken as a real one of the same size, the sums over the zone give a mean frequency of 292 cm⁻¹, a zero-point energy of 54.4 meV per atom, and at 298 K an entropy of 24.7 and a heat capacity of 20.5 J/(K·mol of atoms). The lowest gap in the spectrum runs from 473 to 493 cm⁻¹.", "The forces are those of its calculated antiferromagnetic order at 0 K.", "Its d or f orbitals are ordered, and how its modes split depends on which of their states the search found.", "The dispersion's lines are in the reciprocal axes of the conventional cell, and run from Γ up to the wave that doubles the primitive cell. A point with * is interpolated, which is least sure for the lowest branches, and can make a real mode imaginary, or an imaginary one real. At ζ = 0 the longitudinal modes have their shift for that direction. The moments make some equivalent directions unlike. Each line is only one of those, and its indices don't say which.", "The remaining notes are on the crystal's structure and ground state.", "The crystal's structure is within 0.1 Å of space group P-3m1.", "The crystal's relaxation began in space group P-3m1 with 15 atoms in the primitive cell, and didn't keep that symmetry.", "The lowest calculated mixture of competing phases rests on the fitted energy of Fe, with which that metal's compounds are usually off by 0.1 eV for each of its atoms, and seldom by over 0.3. Alloys and other metal-rich compounds of Fe are left out in r²SCAN+U, and one of them might lower the mixture."]}, "run_times": {"this_property": ["Our DFT code, r²SCAN+U single point, 232 runs (spin-polarised): from 40 s (30 atoms, 72 k-points) to 3.4 min (60 atoms, 36 k-points) on 16 vCPUs (AMD EPYC), summing to 7.9 h.", "Our DFT code, PBEsol+U single point, 3 runs (30 atoms, spin-polarised): from 13 s (24 k-points) to 63 s (96 k-points) on 16 vCPUs (AMD EPYC), summing to 91 s.", "Our DFT code, PBEsol+U search for the lowest filling of the orbitals (30 atoms, 8 k-points, spin-polarised, light settings): 54 s on 4 vCPUs (AMD EPYC).", "Our DFT code, PBEsol+U relaxation (30 atoms, 24 k-points, spin-polarised, 12 steps): 58 s on 16 vCPUs (AMD EPYC).", "Our DFT code, PBEsol+U single point with band energies, 2 runs (30 atoms, 96 k-points, spin-polarised): 39 s (bands at 35 k-points) and 45 s (bands at 72 k-points) on 16 vCPUs (AMD EPYC).", "Our DFT code, PBEsol+U DFPT permittivity and Born charges with their ground state (30 atoms, 36 k-points, further k-points of its own for the field's response, spin-polarised): 3.8 min on 16 vCPUs (AMD EPYC).", "phonopy, phonon spectrum and thermal properties from given force constants (15 atoms): 6 s on 4 vCPUs (AMD EPYC).", "phonopy, phonon spectrum and thermal properties from given force constants (15 atoms): 58 s on 1 vCPU (Intel Xeon).", "phonopy, phonon density of states from given force constants (15 atoms): 20 s on 1 vCPU (Intel Xeon).", "phonopy, phonon dispersion from given force constants (15 atoms): 1 s on 1 vCPU (Intel Xeon).", "Together these used 128 vCPU-hours."]}}